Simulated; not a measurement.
{"formula": "MnPtCu14", "space_group": "Amm2", "property": "relaxed structure and formation energy", "method": {"name": "r²SCAN", "program": "dft", "known_error": "On magnetic metals in our tests, it missed measured formation enthalpies by 0.08 eV per atom and volumes by 2% on average. Its competing phases and elements may have used any of our builds. Put on one zero, their energies agreed within 0.13 meV per atom in nine of ten, but about one magnetic run in fifty ended in another state."}, "notes": ["A learned potential took the relaxation's first steps, and DFT finished it. No distortion of lower symmetry was looked for, except any that an order of spins or orbitals brings, so the crystal may be unstable against one.", "The values with spin–orbit coupling rest on a further run, with no atom moved and the spins started along c. All the others leave it out.", "The hull is built from a list of measured and predicted phases of these elements, in the same method. Most of those were relaxed by a learned potential and then loosely by DFT, which in a few left the potential's cell as it was.", "In our tests the cohesive energies of 22 transition metals missed by 0.4 eV per atom on average, and a compound carries its elements' errors in proportion.", "The states at the Fermi level are averaged over about 0.1 eV.", "A label such as Cu1 counts that element's sites, in the structure's order.", "The formation energy is relative to antiferromagnetic δ-Mn (lower in r²SCAN than its usual form), fcc Pt and fcc Cu.", "Our list of phases has no other structure of this formula, so none was compared.", "r²SCAN can give a metal moments that are too large, or that the real one lacks, and can choose the wrong order."], "values": {"formation_energy_eV_per_atom": -0.047, "energy_above_hull_meV_per_atom": 48, "cohesive_energy_eV_per_atom": 4.01, "band_gap_eV": 0.0, "states_at_fermi_level_per_eV_per_atom": 0.29, "unenhanced_sommerfeld_coefficient_mJ_per_K2_per_mol_of_atoms": 0.67, "density_g_per_cm3": 9.89, "volume_Å3_per_atom": 11.96, "magnetic_order": "antiferromagnetic", "kind_of_order_is_decided_in_this_method": true, "net_moment_μB_per_formula_unit": 0.0, "formation_energy_with_spin_orbit_eV_per_atom": -0.045, "band_gap_with_spin_orbit_eV": 0.0, "states_at_fermi_level_with_spin_orbit_per_eV_per_atom": 0.29, "dimensions_of_bonding": 3, "is_polar": true, "nearest_neighbours_Å": {"Cu–Cu": 2.51, "Mn–Cu": 2.56, "Pt–Cu": 2.56}, "neighbours": {"Mn": "10 Cu (2 at 2.56, 2 at 2.57 and 6 at 2.62 Å) and 2 Pt at 2.57 Å [anticuboctahedron]", "Pt": "10 Cu at 2.56 to 2.63 Å and 2 Mn at 2.57 Å [anticuboctahedron]", "Cu1, Cu2 and Cu6": "12 Cu at 2.51 to 2.58 Å [anticuboctahedron]", "Cu3": "11 Cu at 2.53 to 2.59 Å and 1 Pt at 2.62 Å [cuboctahedron]", "Cu4": "11 Cu at 2.53 to 2.59 Å and 1 Mn at 2.62 Å [cuboctahedron]", "Cu5": "8 Cu at 2.55 to 2.64 Å, 2 Pt at 2.56 and 2.57 Å and 2 Mn at 2.56 and 2.57 Å [anticuboctahedron]", "Cu7": "10 Cu at 2.51 to 2.64 Å, 1 Mn at 2.62 Å and 1 Pt at 2.63 Å [cuboctahedron]"}, "lowest_mixture_of_other_formulas": [{"formula": "Cu", "share_of_atoms": 0.875}, {"formula": "MnPt", "space_group": "P4/mmm", "share_of_atoms": 0.125, "formation_energy_eV_per_atom": -0.76, "structure_is_from": "the Materials Project"}], "energy_above_that_mixture_meV_per_atom": 48}, "structure": {"cell": {"a": 8.403, "b": 5.132, "c": 8.878}, "sites": [["Mn", "2a", 0, 0, 0], ["Pt", "2a", 0, 0, 0.4991], ["Cu", "2b", 0.5, 0, 0.1634], ["Cu", "2b", 0.5, 0, 0.6639], ["Cu", "4c", 0.2538, 0, 0.3276], ["Cu", "4c", 0.2541, 0, 0.8288], ["Cu", "4d", 0, 0.2482, 0.7489], ["Cu", "4e", 0.5, 0.2497, 0.9118], ["Cu", "8f", 0.2583, 0.249, 0.0806]], "relaxed_in": "r²SCAN", "before_relaxation": {"source": "a calculated one from the Alexandria database", "space_group": "Amm2", "cell": {"a": 8.465, "b": 5.2, "c": 9.012}, "sites": [["Mn", "2a", 0, 0, 0], ["Pt", "2a", 0, 0, 0.4986], ["Cu", "2b", 0.5, 0, 0.1637], ["Cu", "2b", 0.5, 0, 0.6645], ["Cu", "4c", 0.2542, 0, 0.3281], ["Cu", "4c", 0.2539, 0, 0.8298], ["Cu", "4d", 0, 0.2483, 0.7487], ["Cu", "4e", 0.5, 0.2497, 0.9129], ["Cu", "8f", 0.2572, 0.2483, 0.0809]]}}, "run_times": {"relaxation_and_ground_state": ["The learned potential PET-OMat, first guess at the structure, which DFT may not use (16 atoms): 10 s on 4 vCPUs (AMD EPYC).", "r²SCAN single point (16 atoms, 48 k-points, spin-polarised): 60 s on 4 vCPUs (Intel Xeon).", "r²SCAN single point, 8 runs (spin-polarised): from 62 s (16 atoms, 256 k-points, light settings) to 4.4 min (32 atoms, 384 k-points) on 16 vCPUs (Intel Xeon), summing to 18 min.", "r²SCAN relaxation, 2 runs (spin-polarised): 74 s (16 atoms, 180 k-points, 5 steps) and 7.8 min (32 atoms, 384 k-points, 4 steps) on 16 vCPUs (Intel Xeon).", "r²SCAN single point with band energies (32 atoms, 384 k-points, bands at 116 k-points, spin-polarised): 13 min on 16 vCPUs (Intel Xeon).", "r²SCAN single point with density of states (32 atoms, 48 k-points, 384-point k-mesh for the density of states, spin-polarised): 3.3 min on 16 vCPUs (Intel Xeon).", "r²SCAN+SOC single point with density of states (32 atoms, 48 k-points, 384-point k-mesh for the density of states): 4.0 min on 16 vCPUs (Intel Xeon).", "Together these used 13 vCPU-hours."]}}